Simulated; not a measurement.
{"formula": "MgMnRu2C", "space_group": "P4/mmm", "property": "plasma frequency and Fermi velocity", "method": {"name": "r²SCAN", "program": "The DFT code and BoltzTraP2 26.3.1", "known_error": "In our tests on 28 metals, its plasma frequencies missed the measured ones by 13% in the median and were mostly too high, most of all in the magnets Fe and FeSn, at 1.7 and 2.6 times the measured."}, "notes": ["BoltzTraP2 interpolated the bands from 661 irreducible k-points. The sums over the Fermi surface are at 300 K, without spin–orbit coupling, averaged over magnetic domains. The plasma frequency is Drude's, unscreened. All electrons are taken to have one mean free path λ, which isn't calculated. Correlations that make electrons heavier are left out.", "These are the figures of the magnetic order that is given, and can change much with that order.", "The remaining notes are on the crystal's structure and ground state.", "r²SCAN can give a metal moments that are too large, or that the real one lacks, and can choose the wrong order."], "caution": "The crystal's structure or ground state is in some doubt; see the notes after the results.", "structure": {"cell": {"a": 4.071, "c": 3.914}, "sites": [["Mg", "1a", 0, 0, 0], ["Mn", "1c", 0.5, 0.5, 0], ["Ru", "2e", 0, 0.5, 0.5], ["C", "1d", 0.5, 0.5, 0.5]], "relaxed_in": "r²SCAN", "starting_structure": "a calculated one from the Alexandria database"}, "values": {"plasma_frequency_eV": 3.1, "rms_fermi_velocity_1e5_m_per_s": 2.78, "resistivity_times_mean_free_path_1e-16_ohm_m2": 15.4, "lowest_plasma_frequency_eV": 2.94, "highest_plasma_frequency_eV": 3.41, "resistivity_times_mean_free_path_along_best_axis_1e-16_ohm_m2": 13.6, "resistivity_times_mean_free_path_along_worst_axis_1e-16_ohm_m2": 16.5}, "ground_state": {"method": "r²SCAN", "program": "dft", "energy_above_hull_meV_per_atom": 42, "magnetic_order": "antiferromagnetic"}, "notes_on_the_results": {"notes": ["The plasma frequency is 2.94 eV in the ab plane and 3.41 along c, with a root mean square of 3.10. On their own k-mesh, these sums have 0.62 states per eV and atom at the Fermi level.", "The resistivity times λ is 16.5 × 10⁻¹⁶ Ω m² in the ab plane and 13.6 along c, with a harmonic mean of 15.4.", "The remaining notes are on the crystal's structure and ground state.", "In its magnetic order, a distortion strains the crystal by up to 0.3%, which is averaged out in the structure that is given."]}, "run_times": {"this_property": ["r²SCAN single point with band energies, 5 runs (10 atoms, 700 k-points, spin-polarised): from 20 s (bands at 107 k-points) to 35 s (bands at 320 k-points) on 16 vCPUs (AMD EPYC), summing to 2.4 min.", "BoltzTraP2, band interpolation and Boltzmann transport, 3 runs (10 atoms, 14 bands): from 5 s (107 irreducible k-points) to 8 s (661 irreducible k-points) on 4 vCPUs (AMD EPYC), summing to 18 s.", "Together these used 40 vCPU-minutes."]}}